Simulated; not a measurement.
{"formula": "Pd5TeSe12", "space_group": "C2/m", "property": "orbital make-up of the electronic states", "method": {"name": "r²SCAN+rVV10, with Löwdin's projections of the states", "program": "our DFT code", "known_error": "In our tests on 61 crystals, our DFT code and VASP agreed within 0.05 eV on a centre and 1 point on a share nine times in ten, but another choice of orbitals often changes a share by 10 to 60% of itself, and typically moves a centre by 0.1 eV, or by 0.3 for an early metal's d and 0.7 for a metal's p."}, "notes": ["Our DFT code projects the states on free atoms' orbitals, made orthogonal by Löwdin's method, and our own script averages over energy, so counts and shares are approximate.", "A shell's centre is the mean energy of the middle 80% of its filled states, over all its element's atoms, and its marks are the means around their 10% and 90% points. Its count includes its share of the bonds, so a formally empty shell has one too.", "Energies are from the Fermi level, and states are counted down to −12 eV, or −17 for Te 5s, Te 5p and Se 4p. A shell may have gaps between its marks, so its centre is a mean and needn't be a level. Weight in a distant band can pull a mark far out, and the centre too.", "Densities of states are of both spins, and are converged to about 5%, except beside narrow peaks and in dips. Those at the Fermi level are averaged over about 0.1 eV, so beside a steep edge they take in its tail.", "The rest of the states lies in shells that aren't named, such as most elements' outer s, or in no orbital, as between the atoms. Most metals' empty p shells aren't projected on, so their neighbours' counts and shares take in part of that weight.", "These states are calculated without spin–orbit coupling, which would split Se 4p and Te 5p."], "caution": "The crystal's structure or ground state is in some doubt; see the notes after the results.", "values": {"filled_shells": {"Pd 4d": {"electrons_per_atom": 8.7, "centre_eV": -4.13, "lower_mark_eV": -5.7, "upper_mark_eV": -2.3}, "Te 5s": {"electrons_per_atom": 1.9, "centre_eV": -12.01, "lower_mark_eV": -15.4, "upper_mark_eV": -3.7}, "Te 5p": {"electrons_per_atom": 3.2, "centre_eV": null, "lower_mark_eV": null, "upper_mark_eV": -2.5}, "Se 4p": {"electrons_per_atom": 4.3, "centre_eV": -3.42, "lower_mark_eV": -6.0, "upper_mark_eV": -1.0}}, "states_at_the_fermi_level_per_eV_per_atom": 0.16, "mean_states_per_eV_per_atom_in_ranges_from_the_fermi_level": {"−1.5 to 0 eV": 0.42, "−0.3 to 0 eV": 0.14, "0 to 0.3 eV": 0.44, "0 to 1.5 eV": 0.69}, "shares_at_the_fermi_level_percent": {"Se 4p": 66, "Pd 4d": 26, "Te 5p": 2, "Te 5s": 1, "the rest": 6}, "states_at_the_fermi_level_per_eV_per_atom_of_its_element": {"Pd 4d": 0.15, "Te 5s": 0.026, "Te 5p": 0.046, "Se 4p": 0.16}}, "structure": {"cell": {"a": 6.455, "b": 11.182, "c": 11.016, "beta": 101.13}, "sites": [["Pd", "2a", 0, 0, 0], ["Pd", "4g", 0, 0.3334, 0], ["Pd", "4h", 0, 0.1667, 0.5], ["Te", "2d", 0, 0.5, 0.5], ["Se", "4i", 0.1837, 0, 0.636], ["Se", "4i", 0.3741, 0, 0.1216], ["Se", "8j", 0.1276, 0.1663, 0.8801], ["Se", "8j", 0.2256, 0.3194, 0.6361]], "relaxed_in": "r²SCAN+rVV10", "starting_structure": "a calculated one from the Alexandria database"}, "ground_state": {"method": "r²SCAN+rVV10", "program": "our DFT code", "energy_above_hull_meV_per_atom": 31, "magnetic_order": "none"}, "notes_on_the_results": {"notes": ["Part of Te 5p lies far down, among the s bands, which pull its lower mark down to −11.5 eV, and can pull its centre too, which comes out at −5.43 eV, so neither is given as a value.", "Within 1.5 eV of the Fermi level the density of states, per eV and atom and averaged over about 0.1 eV, is highest (1.07) at +1.10 eV. Within 1.5 eV of the Fermi level it is lowest (0.12) at −0.10 eV.", "The remaining notes are on the crystal's structure and ground state.", "The ground state's bands, in r²SCAN+rVV10, touch or overlap only slightly, and that functional can close a real gap."]}, "run_times": {"this_property": ["Our DFT code, r²SCAN+rVV10 single point with density of states (18 atoms, 196 k-points, 864-point k-mesh for the density of states): 2.5 min on 16 vCPUs (Intel Xeon)."]}}